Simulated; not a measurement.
{"material": "amorphous Mg₂Nb₂O₇ on 4H-SiC", "family": "amorphous insulators on GaN and silicon carbide", "design": {"channel": "4H-SiC", "host": "Mg", "guest": "Nb", "share": 0.5, "nitrogen": 0}, "what": "one periodic stack of amorphous Mg₂Nb₂O₇ and 4H-SiC(0001), with two interfaces", "formula": "Mg18Nb18C120H24O75Si120", "method": "Quenched from the melt with the learned potential PET-MAD, and partly relaxed in r²SCAN with the channel's inner planes held. The barriers use this stack's line-up, HSE06 edges for the channel, and dielectric-dependent PBE0 edges for the vibrating glass. The channel is two mirrored halves, whose backs are capped with hydrogen and face each other across a gap.", "check_against_measurements": {"summary": "Barriers for holes were compared with 18 photoemission values from three groups, mostly of simple oxides on GaN. A change of insulator within one group's values was 0.63 eV off, against 1.03 eV for predicting no change, but among the metal oxides alone it was hardly better than predicting no change. Barriers for electrons failed the same check (1.6 eV off, no better than no change), and oxynitrides, the interface's own dipole and the other properties are unchecked.", "properties": {"barrier for holes": {"bar": "missed, with an error in a change of 0.63 eV, where 0.5 was allowed and predicting no change gives 1.03", "least_change_taken_as_resolved": "0.65 eV"}}, "failed": {"barrier for electrons": "an error in a change of 1.63 eV, against a bar of 0.50 and 1.60 for predicting no change"}}, "known_limit": "Against 12 measured cases on GaN and SiC, ten of this method's conduction edges were within about 0.8 eV, as often high as low. MgO's was about 3 eV too low, and that of an oxide of Al and Ti 1.5 eV too high. So a change in the barrier for electrons between insulators was no better than predicting none.", "caveats": ["By our own rule, a cell is partly crystallised if its cations' strongest Bragg peak is over half a perfect crystal's. Glassy ones have 0.15 to 0.4 of it, and some lie between.", "The hybrid's gaps of these glasses can miss those of real films by about 2 eV either way. Silica's is 9.9 eV against a measured 8.9 (Afanas'ev and Stesmans, 2000), and MgO's barriers on GaN are 2.3 eV for holes and 0.1 for electrons, against a measured 1.2 and 2.8 (Supardan and colleagues, 2019)."], "quench_ps": 15.0, "partly_crystallised": false, "strongest_bragg_peak_of_the_cations": 0.266, "barriers_ev": {"electrons": -0.211, "holes": 2.754}, "r2scan_gap_at_one_k_point_ev": 1.766, "largest_force_left_ev_angstrom": 0.097, "structure_from_learned_potential": {"lattice_angstrom": [[9.228, 5.328, 0.0], [-9.228, 5.328, 0.0], [0.0, 0.0, 43.249]], "sites_fractional": [["Si", 0.9993, 0.5033, 0.6341], ["Si", 0.1644, 0.8394, 0.6351], ["Si", 0.9971, 0.0005, 0.6342], ["Si", 0.1634, 0.3368, 0.6353], ["Si", 0.3324, 0.6686, 0.6342], ["Si", 0.3375, 0.1762, 0.6343], ["Si", 0.4991, 0.503, 0.6311], ["Si", 0.6668, 0.8405, 0.634], ["Si", 0.4993, 0.0046, 0.6342], ["Si", 0.6646, 0.3403, 0.6346], ["Si", 0.8343, 0.6714, 0.6346], ["Si", 0.8306, 0.1689, 0.6346], ["C", 0.1664, 0.6721, 0.6202], ["C", 0.3328, 0.0049, 0.6203], ["C", 0.1659, 0.1695, 0.6208], ["C", 0.3303, 0.5012, 0.6188], ["C", 0.4985, 0.8374, 0.6194], ["C", 0.5007, 0.3373, 0.6179], ["C", 0.668, 0.6725, 0.6195], ["C", 0.8336, 0.0045, 0.6192], ["C", 0.6657, 0.1719, 0.6202], ["C", 0.8325, 0.5039, 0.6197], ["C", 0.9989, 0.8364, 0.6192], ["C", 0.9974, 0.3351, 0.6196], ["Si", 0.1666, 0.6678, 0.5761], ["Si", 0.3331, 0.0005, 0.576], ["Si", 0.1664, 0.1672, 0.5762], ["Si", 0.3321, 0.4998, 0.5754], ["Si", 0.4995, 0.834, 0.5758], ["Si", 0.5001, 0.3335, 0.575], ["Si", 0.6674, 0.6681, 0.5756], ["Si", 0.8335, 0.0009, 0.5756], ["Si", 0.6667, 0.1678, 0.576], ["Si", 0.8331, 0.5006, 0.5759], ["Si", 0.9998, 0.8336, 0.5756], ["Si", 0.9994, 0.3333, 0.5759], ["C", 0.1667, 0.5, 0.561], ["C", 0.3333, 0.8333, 0.561], ["C", 0.1667, 1.0, 0.561], ["C", 0.3333, 0.3333, 0.561], ["C", 0.5, 0.6667, 0.561], ["C", 0.5, 0.1667, 0.561], ["C", 0.6667, 0.5, 0.561], ["C", 0.8333, 0.8333, 0.561], ["C", 0.6667, 1.0, 0.561], ["C", 0.8333, 0.3333, 0.561], ["C", 0.0, 0.6667, 0.561], ["C", 0.0, 0.1667, 0.561], ["Si", 0.1667, 0.5, 0.5172], ["Si", 0.3333, 0.8333, 0.5172], ["Si", 0.1667, 1.0, 0.5172], ["Si", 0.3333, 0.3333, 0.5172], ["Si", 0.5, 0.6667, 0.5172], ["Si", 0.5, 0.1667, 0.5172], ["Si", 0.6667, 0.5, 0.5172], ["Si", 0.8333, 0.8333, 0.5172], ["Si", 0.6667, 1.0, 0.5172], ["Si", 0.8333, 0.3333, 0.5172], ["Si", 0.0, 0.6667, 0.5172], ["Si", 0.0, 0.1667, 0.5172], ["C", 0.1667, 0.6667, 0.5026], ["C", 0.3333, 0.0, 0.5026], ["C", 0.1667, 0.1667, 0.5026], ["C", 0.3333, 0.5, 0.5026], ["C", 0.5, 0.8333, 0.5026], ["C", 0.5, 0.3333, 0.5026], ["C", 0.6667, 0.6667, 0.5026], ["C", 0.8333, 0.0, 0.5026], ["C", 0.6667, 0.1667, 0.5026], ["C", 0.8333, 0.5, 0.5026], ["C", 0.0, 0.8333, 0.5026], ["C", 0.0, 0.3333, 0.5026], ["Si", 0.1667, 0.6667, 0.459], ["Si", 0.3333, 0.0, 0.459], ["Si", 0.1667, 0.1667, 0.459], ["Si", 0.3333, 0.5, 0.459], ["Si", 0.5, 0.8333, 0.459], ["Si", 0.5, 0.3333, 0.459], ["Si", 0.6667, 0.6667, 0.459], ["Si", 0.8333, 0.0, 0.459], ["Si", 0.6667, 0.1667, 0.459], ["Si", 0.8333, 0.5, 0.459], ["Si", 0.0, 0.8333, 0.459], ["Si", 0.0, 0.3333, 0.459], ["C", 1.0, 0.5, 0.4446], ["C", 0.1667, 0.8333, 0.4446], ["C", 0.0, 0.0, 0.4446], ["C", 0.1667, 0.3333, 0.4446], ["C", 0.3333, 0.6667, 0.4446], ["C", 0.3333, 0.1667, 0.4446], ["C", 0.5, 0.5, 0.4446], ["C", 0.6667, 0.8333, 0.4446], ["C", 0.5, 1.0, 0.4446], ["C", 0.6667, 0.3333, 0.4446], ["C", 0.8333, 0.6667, 0.4446], ["C", 0.8333, 0.1667, 0.4446], ["Si", 1.0, 0.5, 0.4008], ["Si", 0.1667, 0.8333, 0.4008], ["Si", 0.0, 0.0, 0.4008], ["Si", 0.1667, 0.3333, 0.4008], ["Si", 0.3333, 0.6667, 0.4008], ["Si", 0.3333, 0.1667, 0.4008], ["Si", 0.5, 0.5, 0.4008], ["Si", 0.6667, 0.8333, 0.4008], ["Si", 0.5, 1.0, 0.4008], ["Si", 0.6667, 0.3333, 0.4008], ["Si", 0.8333, 0.6667, 0.4008], ["Si", 0.8333, 0.1667, 0.4008], ["C", 0.1667, 0.6667, 0.3862], ["C", 0.3333, 0.0, 0.3862], ["C", 0.1667, 0.1667, 0.3862], ["C", 0.3333, 0.5, 0.3862], ["C", 0.5, 0.8333, 0.3862], ["C", 0.5, 0.3333, 0.3862], ["C", 0.6667, 0.6667, 0.3862], ["C", 0.8333, 0.0, 0.3862], ["C", 0.6667, 0.1667, 0.3862], ["C", 0.8333, 0.5, 0.3862], ["C", 0.0, 0.8333, 0.3862], ["C", 0.0, 0.3333, 0.3862], ["H", 0.1667, 0.6667, 0.3614], ["H", 0.3333, 0.0, 0.3614], ["H", 0.1667, 0.1667, 0.3614], ["H", 0.3333, 0.5, 0.3614], ["H", 0.5, 0.8333, 0.3614], ["H", 0.5, 0.3333, 0.3614], ["H", 0.6667, 0.6667, 0.3614], ["H", 0.8333, 0.0, 0.3614], ["H", 0.6667, 0.1667, 0.3614], ["H", 0.8333, 0.5, 0.3614], ["H", 0.0, 0.8333, 0.3614], ["H", 0.0, 0.3333, 0.3614], ["Si", 0.9971, 0.5047, 0.9982], ["Si", 0.1704, 0.8382, 0.9991], ["Si", 0.0002, 0.0016, 0.0004], ["Si", 0.1699, 0.3382, 0.9991], ["Si", 0.334, 0.6659, 0.9994], ["Si", 0.334, 0.1669, 0.9998], ["Si", 0.4985, 0.5001, 0.9999], ["Si", 0.6687, 0.8356, 0.9995], ["Si", 0.5001, 0.0013, 0.9992], ["Si", 0.6672, 0.3357, 0.9992], ["Si", 0.8325, 0.6661, 0.9992], ["Si", 0.8326, 0.1669, 0.9994], ["C", 0.1673, 0.6686, 0.0132], ["C", 0.3353, 0.0023, 0.0148], ["C", 0.1673, 0.1688, 0.0137], ["C", 0.3339, 0.5014, 0.0151], ["C", 0.5009, 0.8346, 0.0138], ["C", 0.4998, 0.334, 0.0142], ["C", 0.6666, 0.668, 0.014], ["C", 0.8339, 0.0017, 0.0146], ["C", 0.6672, 0.1681, 0.0138], ["C", 0.8319, 0.5011, 0.0147], ["C", 0.0006, 0.8343, 0.0135], ["C", 0.9999, 0.336, 0.0126], ["Si", 0.1667, 0.667, 0.0575], ["Si", 0.3339, 0.0004, 0.0581], ["Si", 0.1669, 0.1672, 0.0579], ["Si", 0.3334, 0.5003, 0.0583], ["Si", 0.5, 0.8334, 0.0578], ["Si", 0.5001, 0.3334, 0.058], ["Si", 0.6666, 0.6668, 0.0578], ["Si", 0.8332, 0.0002, 0.0582], ["Si", 0.6667, 0.167, 0.0578], ["Si", 0.833, 0.5001, 0.058], ["Si", 0.0, 0.8332, 0.0578], ["Si", 0.9999, 0.334, 0.0574], ["C", 0.1667, 0.5, 0.0726], ["C", 0.3333, 0.8333, 0.0726], ["C", 0.1667, 1.0, 0.0726], ["C", 0.3333, 0.3333, 0.0726], ["C", 0.5, 0.6667, 0.0726], ["C", 0.5, 0.1667, 0.0726], ["C", 0.6667, 0.5, 0.0726], ["C", 0.8333, 0.8333, 0.0726], ["C", 0.6667, 1.0, 0.0726], ["C", 0.8333, 0.3333, 0.0726], ["C", 0.0, 0.6667, 0.0726], ["C", 0.0, 0.1667, 0.0726], ["Si", 0.1667, 0.5, 0.1164], ["Si", 0.3333, 0.8333, 0.1164], ["Si", 0.1667, 1.0, 0.1164], ["Si", 0.3333, 0.3333, 0.1164], ["Si", 0.5, 0.6667, 0.1164], ["Si", 0.5, 0.1667, 0.1164], ["Si", 0.6667, 0.5, 0.1164], ["Si", 0.8333, 0.8333, 0.1164], ["Si", 0.6667, 1.0, 0.1164], ["Si", 0.8333, 0.3333, 0.1164], ["Si", 0.0, 0.6667, 0.1164], ["Si", 0.0, 0.1667, 0.1164], ["C", 0.1667, 0.6667, 0.131], ["C", 0.3333, 0.0, 0.131], ["C", 0.1667, 0.1667, 0.131], ["C", 0.3333, 0.5, 0.131], ["C", 0.5, 0.8333, 0.131], ["C", 0.5, 0.3333, 0.131], ["C", 0.6667, 0.6667, 0.131], ["C", 0.8333, 0.0, 0.131], ["C", 0.6667, 0.1667, 0.131], ["C", 0.8333, 0.5, 0.131], ["C", 0.0, 0.8333, 0.131], ["C", 0.0, 0.3333, 0.131], ["Si", 0.1667, 0.6667, 0.1747], ["Si", 0.3333, 0.0, 0.1747], ["Si", 0.1667, 0.1667, 0.1747], ["Si", 0.3333, 0.5, 0.1747], ["Si", 0.5, 0.8333, 0.1747], ["Si", 0.5, 0.3333, 0.1747], ["Si", 0.6667, 0.6667, 0.1747], ["Si", 0.8333, 0.0, 0.1747], ["Si", 0.6667, 0.1667, 0.1747], ["Si", 0.8333, 0.5, 0.1747], ["Si", 0.0, 0.8333, 0.1747], ["Si", 0.0, 0.3333, 0.1747], ["C", 1.0, 0.5, 0.1891], ["C", 0.1667, 0.8333, 0.1891], ["C", 0.0, 0.0, 0.1891], ["C", 0.1667, 0.3333, 0.1891], ["C", 0.3333, 0.6667, 0.1891], ["C", 0.3333, 0.1667, 0.1891], ["C", 0.5, 0.5, 0.1891], ["C", 0.6667, 0.8333, 0.1891], ["C", 0.5, 1.0, 0.1891], ["C", 0.6667, 0.3333, 0.1891], ["C", 0.8333, 0.6667, 0.1891], ["C", 0.8333, 0.1667, 0.1891], ["Si", 1.0, 0.5, 0.2329], ["Si", 0.1667, 0.8333, 0.2329], ["Si", 0.0, 0.0, 0.2329], ["Si", 0.1667, 0.3333, 0.2329], ["Si", 0.3333, 0.6667, 0.2329], ["Si", 0.3333, 0.1667, 0.2329], ["Si", 0.5, 0.5, 0.2329], ["Si", 0.6667, 0.8333, 0.2329], ["Si", 0.5, 1.0, 0.2329], ["Si", 0.6667, 0.3333, 0.2329], ["Si", 0.8333, 0.6667, 0.2329], ["Si", 0.8333, 0.1667, 0.2329], ["C", 0.1667, 0.6667, 0.2475], ["C", 0.3333, 0.0, 0.2475], ["C", 0.1667, 0.1667, 0.2475], ["C", 0.3333, 0.5, 0.2475], ["C", 0.5, 0.8333, 0.2475], ["C", 0.5, 0.3333, 0.2475], ["C", 0.6667, 0.6667, 0.2475], ["C", 0.8333, 0.0, 0.2475], ["C", 0.6667, 0.1667, 0.2475], ["C", 0.8333, 0.5, 0.2475], ["C", 0.0, 0.8333, 0.2475], ["C", 0.0, 0.3333, 0.2475], ["H", 0.1667, 0.6667, 0.2722], ["H", 0.3333, 0.0, 0.2722], ["H", 0.1667, 0.1667, 0.2722], ["H", 0.3333, 0.5, 0.2722], ["H", 0.5, 0.8333, 0.2722], ["H", 0.5, 0.3333, 0.2722], ["H", 0.6667, 0.6667, 0.2722], ["H", 0.8333, 0.0, 0.2722], ["H", 0.6667, 0.1667, 0.2722], ["H", 0.8333, 0.5, 0.2722], ["H", 0.0, 0.8333, 0.2722], ["H", 0.0, 0.3333, 0.2722], ["O", 0.9301, 0.4021, 0.7366], ["O", 0.6767, 0.9966, 0.9105], ["Mg", 0.4117, 0.7553, 0.7583], ["Mg", 0.0078, 0.3023, 0.7623], ["O", 0.1099, 0.4777, 0.7902], ["Mg", 0.6614, 0.6666, 0.9387], ["O", 0.4921, 0.6618, 0.9121], ["Nb", 0.9757, 0.1106, 0.8228], ["O", 0.01, 0.9981, 0.7823], ["O", 0.397, 0.641, 0.7973], ["O", 0.0506, 0.0153, 0.8453], ["Nb", 0.6974, 0.9159, 0.8721], ["O", 0.1367, 0.2558, 0.7968], ["O", 0.8199, 0.1528, 0.673], ["O", 0.3451, 0.9333, 0.7341], ["O", 0.9806, 0.5176, 0.9612], ["O", 0.9875, 0.9905, 0.6727], ["O", 0.3616, 0.1972, 0.672], ["O", 0.4997, 0.9999, 0.961], ["Nb", 0.3123, 0.7872, 0.8681], ["O", 0.1178, 0.2429, 0.7352], ["O", 0.3575, 0.3686, 0.9045], ["O", 0.9777, 0.6718, 0.9026], ["O", 0.001, 0.5029, 0.6716], ["O", 0.9377, 0.7271, 0.8376], ["Mg", 0.999, 0.1615, 0.6961], ["O", 0.187, 0.3573, 0.9616], ["Mg", 0.3153, 0.0239, 0.6981], ["Mg", 0.4966, 0.8319, 0.9377], ["Nb", 0.8804, 0.0396, 0.9322], ["O", 0.3378, 0.164, 0.9616], ["O", 0.1029, 0.2997, 0.8494], ["O", 0.85, 0.6798, 0.6727], ["Mg", 0.6702, 0.6116, 0.7493], ["O", 0.4817, 0.9288, 0.7864], ["O", 0.5014, 0.5021, 0.6688], ["O", 0.1727, 0.4985, 0.9055], ["Nb", 0.8174, 0.9443, 0.7653], ["Nb", 0.2311, 0.4675, 0.8198], ["O", 0.6763, 0.8408, 0.9611], ["O", 0.6855, 0.4505, 0.7278], ["O", 0.9916, 0.0106, 0.9621], ["Nb", 0.3076, 0.4947, 0.9292], ["O", 0.9966, 0.6784, 0.7237], ["Mg", 0.1631, 0.5132, 0.6956], ["Mg", 0.0012, 0.8441, 0.8791], ["O", 0.1286, 0.9982, 0.725], ["O", 0.3327, 0.6552, 0.6716], ["Mg", 0.209, 0.1954, 0.8782], ["Nb", 0.4812, 0.3319, 0.8158], ["Mg", 0.738, 0.3378, 0.7574], ["Nb", 0.8555, 0.5252, 0.9277], ["Nb", 0.5882, 0.6903, 0.812], ["O", 0.5744, 0.2529, 0.789], ["Nb", 0.8425, 0.5315, 0.8286], ["Nb", 0.4455, 0.0511, 0.7659], ["Mg", 0.5405, 0.5206, 0.8787], ["O", 0.8233, 0.1517, 0.9607], ["Nb", 0.2208, 0.1815, 0.7608], ["O", 0.6281, 0.7729, 0.7673], ["Mg", 0.6668, 0.1774, 0.9337], ["O", 0.4934, 0.5252, 0.7232], ["O", 0.5054, 0.0157, 0.6728], ["O", 0.2808, 0.0598, 0.7853], ["O", 0.1589, 0.8604, 0.673], ["O", 0.4264, 0.4866, 0.8345], ["O", 0.1862, 0.8645, 0.9618], ["O", 0.4944, 0.497, 0.9619], ["O", 0.3517, 0.2121, 0.843], ["O", 0.4808, 0.1551, 0.9143], ["O", 0.8317, 0.8818, 0.9003], ["Mg", 0.988, 0.3554, 0.8828], ["O", 0.6603, 0.849, 0.6715], ["O", 0.8234, 0.0449, 0.7273], ["O", 0.8676, 0.5065, 0.7857], ["O", 0.8402, 0.8058, 0.7347], ["O", 0.6444, 0.4357, 0.8452], ["O", 0.6491, 0.5711, 0.7953], ["O", 0.131, 0.7567, 0.7846], ["O", 0.6247, 0.139, 0.7344], ["O", 0.926, 0.4462, 0.8484], ["O", 0.666, 0.3355, 0.9612], ["O", 0.3791, 0.3479, 0.7792], ["O", 0.771, 0.893, 0.8129], ["O", 0.0064, 0.1807, 0.9074], ["Mg", 0.5004, 0.3379, 0.9354], ["Nb", 0.3064, 0.0073, 0.9302], ["O", 0.2242, 0.6152, 0.7372], ["O", 0.8288, 0.0926, 0.8542], ["O", 0.6606, 0.3585, 0.6727], ["O", 0.3359, 0.8468, 0.9097], ["O", 0.3889, 0.2186, 0.7303], ["Nb", 0.5096, 0.3767, 0.7027], ["Mg", 0.5058, 0.675, 0.6928], ["Mg", 0.8503, 0.4921, 0.6982], ["O", 0.5094, 0.8786, 0.8566], ["O", 0.8299, 0.3521, 0.91], ["O", 0.8609, 0.1298, 0.7851], ["O", 0.6409, 0.7199, 0.8565], ["O", 0.1742, 0.0123, 0.9029], ["Mg", 0.1154, 0.8968, 0.8126], ["O", 0.8227, 0.6587, 0.9614], ["O", 0.1488, 0.3363, 0.673], ["O", 0.2328, 0.5998, 0.8489], ["Nb", 0.9887, 0.8388, 0.7043], ["Nb", 0.6477, 0.0192, 0.7038], ["Nb", 0.0639, 0.6066, 0.7583], ["O", 0.5319, 0.8417, 0.7204], ["O", 0.6705, 0.5141, 0.9125], ["O", 0.2291, 0.875, 0.8495], ["O", 0.3438, 0.6605, 0.9616]]}, "structure_after_r2scan": {"lattice_angstrom": [[9.228, 5.328, 0.0], [-9.228, 5.328, 0.0], [0.0, 0.0, 43.249]], "sites_fractional": [["Si", 0.9997, 0.4983, 0.6337], ["Si", 0.1652, 0.8335, 0.6344], ["Si", 0.9978, 0.9947, 0.6344], ["Si", 0.1635, 0.3314, 0.6351], ["Si", 0.3333, 0.6639, 0.6341], ["Si", 0.3374, 0.1712, 0.634], ["Si", 0.499, 0.4972, 0.6311], ["Si", 0.667, 0.8356, 0.6337], ["Si", 0.5, 0.9998, 0.6343], ["Si", 0.6646, 0.3351, 0.6339], ["Si", 0.8348, 0.6662, 0.6341], ["Si", 0.831, 0.1638, 0.6345], ["C", 0.1671, 0.6673, 0.62], ["C", 0.3335, 0.0006, 0.6204], ["C", 0.166, 0.1648, 0.6209], ["C", 0.3308, 0.4968, 0.6189], ["C", 0.499, 0.8333, 0.6194], ["C", 0.5005, 0.3327, 0.6178], ["C", 0.6679, 0.6678, 0.6197], ["C", 0.8344, 1.0, 0.6194], ["C", 0.666, 0.1673, 0.6203], ["C", 0.8329, 0.4994, 0.6195], ["C", 0.9996, 0.8318, 0.6191], ["C", 0.9976, 0.3306, 0.6195], ["Si", 0.1669, 0.667, 0.5759], ["Si", 0.3333, 0.9999, 0.576], ["Si", 0.1664, 0.1664, 0.5762], ["Si", 0.3321, 0.499, 0.5755], ["Si", 0.4995, 0.8333, 0.5757], ["Si", 0.5, 0.3328, 0.5748], ["Si", 0.6674, 0.6673, 0.5756], ["Si", 0.8338, 0.0001, 0.5757], ["Si", 0.6668, 0.167, 0.5759], ["Si", 0.8331, 0.4998, 0.5757], ["Si", 0.9998, 0.833, 0.5755], ["Si", 0.9993, 0.3324, 0.5758], ["C", 0.1667, 0.5, 0.561], ["C", 0.3333, 0.8333, 0.561], ["C", 0.1667, 1.0, 0.561], ["C", 0.3333, 0.3333, 0.561], ["C", 0.5, 0.6667, 0.561], ["C", 0.5, 0.1667, 0.561], ["C", 0.6667, 0.5, 0.561], ["C", 0.8333, 0.8333, 0.561], ["C", 0.6667, 1.0, 0.561], ["C", 0.8333, 0.3333, 0.561], ["C", 0.0, 0.6667, 0.561], ["C", 0.0, 0.1667, 0.561], ["Si", 0.1667, 0.5, 0.5172], ["Si", 0.3333, 0.8333, 0.5172], ["Si", 0.1667, 1.0, 0.5172], ["Si", 0.3333, 0.3333, 0.5172], ["Si", 0.5, 0.6667, 0.5172], ["Si", 0.5, 0.1667, 0.5172], ["Si", 0.6667, 0.5, 0.5172], ["Si", 0.8333, 0.8333, 0.5172], ["Si", 0.6667, 1.0, 0.5172], ["Si", 0.8333, 0.3333, 0.5172], ["Si", 0.0, 0.6667, 0.5172], ["Si", 0.0, 0.1667, 0.5172], ["C", 0.1667, 0.6667, 0.5026], ["C", 0.3333, 0.0, 0.5026], ["C", 0.1667, 0.1667, 0.5026], ["C", 0.3333, 0.5, 0.5026], ["C", 0.5, 0.8333, 0.5026], ["C", 0.5, 0.3333, 0.5026], ["C", 0.6667, 0.6667, 0.5026], ["C", 0.8333, 0.0, 0.5026], ["C", 0.6667, 0.1667, 0.5026], ["C", 0.8333, 0.5, 0.5026], ["C", 0.0, 0.8333, 0.5026], ["C", 0.0, 0.3333, 0.5026], ["Si", 0.1667, 0.6667, 0.459], ["Si", 0.3333, 0.0, 0.459], ["Si", 0.1667, 0.1667, 0.459], ["Si", 0.3333, 0.5, 0.459], ["Si", 0.5, 0.8333, 0.459], ["Si", 0.5, 0.3333, 0.459], ["Si", 0.6667, 0.6667, 0.459], ["Si", 0.8333, 0.0, 0.459], ["Si", 0.6667, 0.1667, 0.459], ["Si", 0.8333, 0.5, 0.459], ["Si", 0.0, 0.8333, 0.459], ["Si", 0.0, 0.3333, 0.459], ["C", 1.0, 0.5, 0.4446], ["C", 0.1667, 0.8333, 0.4446], ["C", 0.0, 0.0, 0.4446], ["C", 0.1667, 0.3333, 0.4446], ["C", 0.3333, 0.6667, 0.4446], ["C", 0.3333, 0.1667, 0.4446], ["C", 0.5, 0.5, 0.4446], ["C", 0.6667, 0.8333, 0.4446], ["C", 0.5, 1.0, 0.4446], ["C", 0.6667, 0.3333, 0.4446], ["C", 0.8333, 0.6667, 0.4446], ["C", 0.8333, 0.1667, 0.4446], ["Si", 1.0, 0.5, 0.4008], ["Si", 0.1667, 0.8333, 0.4008], ["Si", 0.0, 0.0, 0.4008], ["Si", 0.1667, 0.3333, 0.4008], ["Si", 0.3333, 0.6667, 0.4008], ["Si", 0.3333, 0.1667, 0.4008], ["Si", 0.5, 0.5, 0.4008], ["Si", 0.6667, 0.8333, 0.4008], ["Si", 0.5, 1.0, 0.4008], ["Si", 0.6667, 0.3333, 0.4008], ["Si", 0.8333, 0.6667, 0.4008], ["Si", 0.8333, 0.1667, 0.4008], ["C", 0.1667, 0.6667, 0.3862], ["C", 0.3333, 0.0, 0.3862], ["C", 0.1667, 0.1667, 0.3862], ["C", 0.3333, 0.5, 0.3862], ["C", 0.5, 0.8333, 0.3862], ["C", 0.5, 0.3333, 0.3862], ["C", 0.6667, 0.6667, 0.3862], ["C", 0.8333, 0.0, 0.3862], ["C", 0.6667, 0.1667, 0.3862], ["C", 0.8333, 0.5, 0.3862], ["C", 0.0, 0.8333, 0.3862], ["C", 0.0, 0.3333, 0.3862], ["H", 0.1667, 0.6667, 0.3614], ["H", 0.3333, 0.0, 0.3614], ["H", 0.1667, 0.1667, 0.3614], ["H", 0.3333, 0.5, 0.3614], ["H", 0.5, 0.8333, 0.3614], ["H", 0.5, 0.3333, 0.3614], ["H", 0.6667, 0.6667, 0.3614], ["H", 0.8333, 0.0, 0.3614], ["H", 0.6667, 0.1667, 0.3614], ["H", 0.8333, 0.5, 0.3614], ["H", 0.0, 0.8333, 0.3614], ["H", 0.0, 0.3333, 0.3614], ["Si", 0.997, 0.5027, 0.9988], ["Si", 0.1696, 0.8372, 0.9995], ["Si", 0.999, 1.0, 0.0007], ["Si", 0.1698, 0.3377, 0.9989], ["Si", 0.3335, 0.6645, 1.0], ["Si", 0.3331, 0.165, 0.9997], ["Si", 0.4983, 0.4997, 0.9997], ["Si", 0.6682, 0.8338, 0.0003], ["Si", 0.4992, 0.0005, 1.0], ["Si", 0.6676, 0.3342, 0.9996], ["Si", 0.8322, 0.664, 0.9993], ["Si", 0.8318, 0.1647, 0.9999], ["C", 0.167, 0.6675, 0.0132], ["C", 0.3344, 0.0013, 0.0151], ["C", 0.167, 0.1682, 0.0133], ["C", 0.3336, 0.5, 0.015], ["C", 0.5002, 0.8335, 0.014], ["C", 0.4996, 0.3333, 0.0138], ["C", 0.6663, 0.6662, 0.014], ["C", 0.8334, 0.0003, 0.015], ["C", 0.6669, 0.167, 0.0141], ["C", 0.8321, 0.4997, 0.0149], ["C", 0.9997, 0.8329, 0.0136], ["C", 0.0, 0.3344, 0.0125], ["Si", 0.1666, 0.6668, 0.0576], ["Si", 0.3336, 0.0003, 0.0583], ["Si", 0.1669, 0.1672, 0.0578], ["Si", 0.3334, 0.4999, 0.0583], ["Si", 0.4999, 0.8332, 0.058], ["Si", 0.5, 0.3333, 0.0578], ["Si", 0.6664, 0.6663, 0.0579], ["Si", 0.8331, 1.0, 0.0584], ["Si", 0.6667, 0.1668, 0.058], ["Si", 0.8329, 0.4998, 0.0581], ["Si", 0.9998, 0.8329, 0.0578], ["Si", 1.0, 0.3336, 0.0574], ["C", 0.1667, 0.5, 0.0726], ["C", 0.3333, 0.8333, 0.0726], ["C", 0.1667, 1.0, 0.0726], ["C", 0.3333, 0.3333, 0.0726], ["C", 0.5, 0.6667, 0.0726], ["C", 0.5, 0.1667, 0.0726], ["C", 0.6667, 0.5, 0.0726], ["C", 0.8333, 0.8333, 0.0726], ["C", 0.6667, 1.0, 0.0726], ["C", 0.8333, 0.3333, 0.0726], ["C", 0.0, 0.6667, 0.0726], ["C", 0.0, 0.1667, 0.0726], ["Si", 0.1667, 0.5, 0.1164], ["Si", 0.3333, 0.8333, 0.1164], ["Si", 0.1667, 1.0, 0.1164], ["Si", 0.3333, 0.3333, 0.1164], ["Si", 0.5, 0.6667, 0.1164], ["Si", 0.5, 0.1667, 0.1164], ["Si", 0.6667, 0.5, 0.1164], ["Si", 0.8333, 0.8333, 0.1164], ["Si", 0.6667, 1.0, 0.1164], ["Si", 0.8333, 0.3333, 0.1164], ["Si", 0.0, 0.6667, 0.1164], ["Si", 0.0, 0.1667, 0.1164], ["C", 0.1667, 0.6667, 0.131], ["C", 0.3333, 0.0, 0.131], ["C", 0.1667, 0.1667, 0.131], ["C", 0.3333, 0.5, 0.131], ["C", 0.5, 0.8333, 0.131], ["C", 0.5, 0.3333, 0.131], ["C", 0.6667, 0.6667, 0.131], ["C", 0.8333, 0.0, 0.131], ["C", 0.6667, 0.1667, 0.131], ["C", 0.8333, 0.5, 0.131], ["C", 0.0, 0.8333, 0.131], ["C", 0.0, 0.3333, 0.131], ["Si", 0.1667, 0.6667, 0.1747], ["Si", 0.3333, 0.0, 0.1747], ["Si", 0.1667, 0.1667, 0.1747], ["Si", 0.3333, 0.5, 0.1747], ["Si", 0.5, 0.8333, 0.1747], ["Si", 0.5, 0.3333, 0.1747], ["Si", 0.6667, 0.6667, 0.1747], ["Si", 0.8333, 0.0, 0.1747], ["Si", 0.6667, 0.1667, 0.1747], ["Si", 0.8333, 0.5, 0.1747], ["Si", 0.0, 0.8333, 0.1747], ["Si", 0.0, 0.3333, 0.1747], ["C", 1.0, 0.5, 0.1891], ["C", 0.1667, 0.8333, 0.1891], ["C", 0.0, 0.0, 0.1891], ["C", 0.1667, 0.3333, 0.1891], ["C", 0.3333, 0.6667, 0.1891], ["C", 0.3333, 0.1667, 0.1891], ["C", 0.5, 0.5, 0.1891], ["C", 0.6667, 0.8333, 0.1891], ["C", 0.5, 1.0, 0.1891], ["C", 0.6667, 0.3333, 0.1891], ["C", 0.8333, 0.6667, 0.1891], ["C", 0.8333, 0.1667, 0.1891], ["Si", 1.0, 0.5, 0.2329], ["Si", 0.1667, 0.8333, 0.2329], ["Si", 0.0, 0.0, 0.2329], ["Si", 0.1667, 0.3333, 0.2329], ["Si", 0.3333, 0.6667, 0.2329], ["Si", 0.3333, 0.1667, 0.2329], ["Si", 0.5, 0.5, 0.2329], ["Si", 0.6667, 0.8333, 0.2329], ["Si", 0.5, 1.0, 0.2329], ["Si", 0.6667, 0.3333, 0.2329], ["Si", 0.8333, 0.6667, 0.2329], ["Si", 0.8333, 0.1667, 0.2329], ["C", 0.1667, 0.6667, 0.2475], ["C", 0.3333, 0.0, 0.2475], ["C", 0.1667, 0.1667, 0.2475], ["C", 0.3333, 0.5, 0.2475], ["C", 0.5, 0.8333, 0.2475], ["C", 0.5, 0.3333, 0.2475], ["C", 0.6667, 0.6667, 0.2475], ["C", 0.8333, 0.0, 0.2475], ["C", 0.6667, 0.1667, 0.2475], ["C", 0.8333, 0.5, 0.2475], ["C", 0.0, 0.8333, 0.2475], ["C", 0.0, 0.3333, 0.2475], ["H", 0.1667, 0.6667, 0.2722], ["H", 0.3333, 0.0, 0.2722], ["H", 0.1667, 0.1667, 0.2722], ["H", 0.3333, 0.5, 0.2722], ["H", 0.5, 0.8333, 0.2722], ["H", 0.5, 0.3333, 0.2722], ["H", 0.6667, 0.6667, 0.2722], ["H", 0.8333, 0.0, 0.2722], ["H", 0.6667, 0.1667, 0.2722], ["H", 0.8333, 0.5, 0.2722], ["H", 0.0, 0.8333, 0.2722], ["H", 0.0, 0.3333, 0.2722], ["O", 0.9321, 0.3797, 0.7358], ["O", 0.6693, 0.9904, 0.912], ["Mg", 0.4195, 0.7264, 0.7583], ["Mg", 0.0003, 0.2707, 0.762], ["O", 0.1156, 0.4482, 0.7879], ["Mg", 0.6708, 0.6696, 0.9371], ["O", 0.4947, 0.6692, 0.9127], ["Nb", 0.9691, 0.0737, 0.8234], ["O", 0.0131, 0.9696, 0.7803], ["O", 0.4035, 0.6085, 0.7961], ["O", 0.0524, 0.9794, 0.8433], ["Nb", 0.6717, 0.8762, 0.8767], ["O", 0.1326, 0.2193, 0.7972], ["O", 0.8198, 0.1437, 0.6731], ["O", 0.3454, 0.917, 0.7335], ["O", 0.9824, 0.5118, 0.9616], ["O", 0.9901, 0.98, 0.673], ["O", 0.3621, 0.1883, 0.6721], ["O", 0.4979, 0.9995, 0.9618], ["Nb", 0.2874, 0.7232, 0.8753], ["O", 0.118, 0.2184, 0.7355], ["O", 0.3571, 0.3675, 0.9047], ["O", 0.9787, 0.6557, 0.9034], ["O", 0.0015, 0.4951, 0.6712], ["O", 0.9316, 0.6939, 0.8362], ["Mg", 0.9995, 0.1505, 0.6956], ["O", 0.1908, 0.3613, 0.9608], ["Mg", 0.3237, 0.0124, 0.6972], ["Mg", 0.4979, 0.8336, 0.9399], ["Nb", 0.8705, 0.0286, 0.9333], ["O", 0.3375, 0.1606, 0.9615], ["O", 0.094, 0.2597, 0.8495], ["O", 0.8516, 0.6706, 0.6725], ["Mg", 0.6713, 0.5896, 0.7488], ["O", 0.481, 0.8995, 0.7859], ["O", 0.5021, 0.4924, 0.6689], ["O", 0.1922, 0.5262, 0.9036], ["Nb", 0.8201, 0.9169, 0.7641], ["Nb", 0.2382, 0.4331, 0.817], ["O", 0.6748, 0.8374, 0.962], ["O", 0.6848, 0.4311, 0.7274], ["O", 0.988, 0.0061, 0.9624], ["Nb", 0.3179, 0.4974, 0.9298], ["O", 0.9996, 0.6594, 0.7232], ["Mg", 0.1645, 0.5046, 0.6942], ["Mg", 0.0283, 0.8206, 0.8761], ["O", 0.1335, 0.9788, 0.7253], ["O", 0.335, 0.649, 0.6715], ["Mg", 0.2085, 0.1796, 0.8778], ["Nb", 0.4755, 0.2959, 0.8153], ["Mg", 0.7368, 0.3158, 0.7561], ["Nb", 0.8544, 0.5134, 0.9288], ["Nb", 0.5951, 0.6614, 0.8115], ["O", 0.5779, 0.2266, 0.7887], ["Nb", 0.8406, 0.5003, 0.8275], ["Nb", 0.4481, 0.0254, 0.7659], ["Mg", 0.5496, 0.4879, 0.8759], ["O", 0.8197, 0.1462, 0.9614], ["Nb", 0.2163, 0.1521, 0.7604], ["O", 0.6287, 0.7449, 0.7665], ["Mg", 0.6648, 0.1708, 0.9339], ["O", 0.4921, 0.5074, 0.7235], ["O", 0.5053, 0.0052, 0.6731], ["O", 0.2869, 0.0398, 0.7867], ["O", 0.161, 0.849, 0.6727], ["O", 0.4354, 0.4588, 0.8344], ["O", 0.1851, 0.8623, 0.9621], ["O", 0.4931, 0.4978, 0.9612], ["O", 0.3508, 0.1849, 0.8444], ["O", 0.4804, 0.1523, 0.9147], ["O", 0.8073, 0.8544, 0.9059], ["Mg", 0.9934, 0.3428, 0.8836], ["O", 0.6598, 0.8413, 0.6714], ["O", 0.8259, 0.0286, 0.7269], ["O", 0.8726, 0.4765, 0.7851], ["O", 0.8424, 0.7849, 0.7333], ["O", 0.6431, 0.4008, 0.8445], ["O", 0.6566, 0.5427, 0.7948], ["O", 0.1321, 0.729, 0.7842], ["O", 0.6254, 0.118, 0.7342], ["O", 0.9284, 0.4227, 0.8488], ["O", 0.6679, 0.3329, 0.9615], ["O", 0.3744, 0.3251, 0.7807], ["O", 0.7808, 0.8566, 0.8098], ["O", 0.9942, 0.1696, 0.9078], ["Mg", 0.5008, 0.333, 0.9367], ["Nb", 0.3083, 0.9993, 0.9302], ["O", 0.2298, 0.597, 0.7365], ["O", 0.8079, 0.0309, 0.8539], ["O", 0.6598, 0.3495, 0.6723], ["O", 0.3357, 0.8388, 0.9122], ["O", 0.3904, 0.2034, 0.7306], ["Nb", 0.5077, 0.361, 0.7022], ["Mg", 0.5059, 0.661, 0.6924], ["Mg", 0.8487, 0.4773, 0.6975], ["O", 0.4826, 0.8283, 0.861], ["O", 0.8326, 0.343, 0.9108], ["O", 0.8596, 0.0984, 0.786], ["O", 0.6427, 0.696, 0.8563], ["O", 0.1752, 0.0003, 0.9024], ["Mg", 0.1164, 0.8662, 0.812], ["O", 0.8216, 0.6517, 0.9616], ["O", 0.1486, 0.3274, 0.673], ["O", 0.2345, 0.556, 0.8461], ["Nb", 0.9955, 0.8214, 0.7032], ["Nb", 0.6503, 0.0003, 0.703], ["Nb", 0.067, 0.5807, 0.7574], ["O", 0.5345, 0.8243, 0.7206], ["O", 0.6694, 0.5031, 0.9126], ["O", 0.2012, 0.8058, 0.8551], ["O", 0.3454, 0.6576, 0.9621]]}, "definitions": "The barrier for holes is the channel's valence edge less the insulator's, and that for electrons is the insulator's conduction edge less the channel's. By our own rule, the glass's valence edge passes over one filled level for every 20 anions, which in oxides usually puts it 0.2 to 0.7 eV under the highest, and with nitrogen can put it further. Its conduction edge passes over up to as many empty levels that are spread over fewer than ten atoms.", "run_times": ["r²SCAN and HSE06 on the channel's crystal (8 atoms): 8 s on 16 vCPUs (Intel Xeon).", "melt, quench and vibrations of the glass with PET-MAD, 6 runs (110 atoms): 2,274 to 3,875 s each on 4 vCPUs (AMD EPYC).", "r²SCAN relaxation of the glass in the DFT code, 6 runs (110 atoms): 249 to 923 s each on 16 vCPUs (AMD EPYC, Intel Xeon).", "levels of the glass in the DFT code, once with HSE06 and twice with dielectric-dependent PBE0, 6 runs (110 atoms): 264 to 522 s each on 16 vCPUs (AMD EPYC, Intel Xeon).", "melt and quench of the insulator on the channel with PET-MAD, 10 runs (279 atoms): 679 to 2,061 s each on 16 vCPUs (AMD EPYC, Intel Xeon).", "r²SCAN relaxation of the stack in the DFT code, 10 runs (375 atoms): 231 to 369 s each on 16 vCPUs (AMD EPYC, Intel Xeon)."]}